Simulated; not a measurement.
{"formula": "C3H4N9O3Rb", "space_group": "P-1", "property": "effective masses", "method": {"name": "r²SCAN+rVV10 without spin–orbit coupling or phonons, as the bare bands' conductivity masses, averaged over each edge's carriers at 300 K", "program": "The DFT code and BoltzTraP2 26.3.1"}, "notes": ["A carrier's mass is the harmonic mean over directions.", "The distance to the next band is the least at one k-point, among the states within 0.1 eV of the edge.", "A density-of-states mass gives the effective density of states at 300 K, and can lie under the conductivity mass where a band isn't parabolic.", "Values are capped at 50 mₑ. A heavier mass is only rough, and the interpolation's noise can make it far too light.", "Coordinates of k are in the reciprocal axes of the conventional cell.", "The remaining notes are on the crystal's structure and ground state.", "The gap in r²SCAN+rVV10 is typically 20 to 30% too narrow, by our tests."], "caution": "Some of these results are doubtful; see the notes after them.", "structure": {"cell": {"a": 7.255, "b": 7.421, "c": 18.232, "alpha": 78.15, "beta": 85.52, "gamma": 71.44}, "sites": [["Rb", "2i", 0.1266, 0.1864, 0.4243], ["Rb", "2i", 0.2174, 0.6594, 0.995], ["C", "2i", 0.0082, 0.7026, 0.7849], ["C", "2i", 0.1955, 0.6359, 0.2467], ["C", "2i", 0.3608, 0.5241, 0.2976], ["C", "2i", 0.3795, 0.1672, 0.6703], ["C", "2i", 0.3997, 0.1626, 0.8593], ["C", "2i", 0.4372, 0.976, 0.0949], ["O", "2i", 0.023, 0.9713, 0.7017], ["O", "2i", 0.1339, 0.3547, 0.5909], ["O", "2i", 0.1464, 0.9149, 0.8124], ["O", "2i", 0.2125, 0.7712, 0.4794], ["O", "2i", 0.3777, 0.1398, 0.5491], ["O", "2i", 0.491, 0.4455, 0.1228], ["N", "2i", 0.0383, 0.5483, 0.1511], ["N", "2i", 0.037, 0.5879, 0.8525], ["N", "2i", 0.0815, 0.3542, 0.2622], ["N", "2i", 0.0636, 0.8756, 0.7648], ["N", "2i", 0.108, 0.5091, 0.2199], ["N", "2i", 0.175, 0.094, 0.0351], ["N", "2i", 0.2627, 0.2275, 0.0251], ["N", "2i", 0.2811, 0.9338, 0.0795], ["N", "2i", 0.29, 0.2261, 0.598], ["N", "2i", 0.2962, 0.2405, 0.7294], ["N", "2i", 0.3537, 0.521, 0.3713], ["N", "2i", 0.3619, 0.6546, 0.661], ["N", "2i", 0.42, 0.9867, 0.2446], ["N", "2i", 0.4301, 0.1564, 0.0625], ["N", "2i", 0.4261, 0.1405, 0.7806], ["N", "2i", 0.4492, 0.9704, 0.3159], ["N", "2i", 0.4694, 0.5922, 0.6046], ["N", "2i", 0.4654, 0.5832, 0.7238], ["H", "2i", 0.0818, 0.7297, 0.2769], ["H", "2i", 0.2368, 0.7217, 0.1957], ["H", "2i", 0.2389, 0.6889, 0.4419], ["H", "2i", 0.3174, 0.7069, 0.5156], ["H", "2i", 0.2614, 0.1392, 0.8783], ["H", "2i", 0.3907, 0.3111, 0.8612], ["H", "2i", 0.4772, 0.3287, 0.1098], ["H", "2i", 0.4678, 0.591, 0.8249]], "relaxed_in": "r²SCAN+rVV10", "starting_structure": "a measured one from the Crystallography Open Database"}, "values": {"electron_mass_mₑ": "over 50", "electron_masses_by_direction_mₑ": {"at 9° from b": "over 50", "at 9° from the normal to the bc plane": "over 50", "normal to the ab plane": "over 50"}, "electron_density_of_states_mass_mₑ": 19, "effective_density_of_conduction_states_at_300_K_per_cm3": 2e+21, "conduction_bottom_at": "zone-boundary point k = (0.5, 0.5, 0)", "distance_to_the_next_conduction_band_eV": 0.0, "hole_mass_mₑ": "over 50", "hole_masses_by_direction_mₑ": {"at 2° from b": "over 50", "at 3° from the normal to the bc plane": "over 50", "normal to the ab plane": "over 50"}, "hole_density_of_states_mass_mₑ": 18, "effective_density_of_valence_states_at_300_K_per_cm3": 1.9e+21, "valence_top_at": "zone-boundary point k = (0, 0.5, 0)", "distance_to_the_next_valence_band_eV": 0.0}, "ground_state": {"method": "r²SCAN+rVV10", "program": "dft", "energy_above_hull_meV_per_atom": 449, "magnetic_order": "none"}, "notes_on_the_results": {"notes": ["Electrons, whose edge lies at the zone-boundary point k = (0.5, 0.5, 0): 78 mₑ at 9° from b, 280 at 9° from the normal to the bc plane and 8300 normal to the ab plane, with a harmonic mean of 180. Their density-of-states mass, with all bands and valleys, is 18.8 mₑ. At the edge's own wavevector, the next band lies 0.01 eV higher. Among the states within 0.1 eV of the edge, that vertical distance falls to zero.", "Holes, whose edge lies at the zone-boundary point k = (0, 0.5, 0): 68 mₑ at 2° from b, 170 at 3° from the normal to the bc plane and 6900 normal to the ab plane, with a harmonic mean of 140. Their density-of-states mass, with all bands and valleys, is 18.1 mₑ. At the edge's own wavevector, the next band lies 0.04 eV lower. Among the states within 0.1 eV of the edge, that vertical distance falls to zero.", "HSE06 puts the conduction bottom at zone-boundary point k = (0.5, 0.5, 0.5), so the electrons' masses may differ from these.", "HSE06 puts the valence top at zone-boundary point k = (0.5, 0.5, 0.5), so the holes' masses may differ from these.", "The interpolation failed our checks on a uniform k-mesh of 60 points, so these masses are from one of 192, with any finer points near the band edges.", "The remaining notes are on the crystal's structure and ground state.", "Its volume ends 6% smaller than in the measured structure from which it began."], "on_the_method": {"known_error": "We have no test on bands as narrow as its electrons' and holes', whose masses depend strongly on the functional, and whose real carriers often hop as small polarons."}}, "run_times": {"this_property": ["r²SCAN+rVV10 single point with band energies, 10 runs (80 atoms, 12 k-points): from 13 s (bands at 1 k-point) to 1.9 min (bands at 320 k-points) on 16 vCPUs (AMD EPYC), summing to 11 min.", "BoltzTraP2, band interpolation and Boltzmann transport, 2 runs (80 atoms, 22 bands): 4 s (31 irreducible k-points) and 5 s (188 irreducible k-points) on 4 vCPUs (Intel Xeon).", "Together these used 2.9 vCPU-hours."]}}